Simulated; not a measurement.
{"formula": "Y6AgAu5", "space_group": "Cmmm", "property": "orbital make-up of the electronic states", "method": {"name": "r²SCAN, with Löwdin's projections of the states", "program": "our DFT code", "known_error": "In our tests on 61 crystals, our DFT code and VASP agreed within 0.05 eV on a centre and 1 point on a share nine times in ten, but another choice of orbitals often changes a share by 10 to 60% of itself, and typically moves a centre by 0.1 eV, or by 0.3 for an early metal's d and 0.7 for a metal's p."}, "notes": ["Our DFT code projects the states on free atoms' orbitals, made orthogonal by Löwdin's method, and our own script averages over energy, so counts and shares are approximate.", "A shell's centre is the mean energy of the middle 80% of its filled states, over all its element's atoms, and its marks are the means around their 10% and 90% points. Its count includes its share of the bonds, so a formally empty shell has one too.", "Energies are from the Fermi level, and states are counted down to −12 eV, or −17 for Y 4d. A shell may have gaps between its marks, so its centre is a mean and needn't be a level. Weight in a distant band can pull a mark far out, and the centre too.", "Densities of states are of both spins, and are converged to about 5%, except beside narrow peaks and in dips. Those at the Fermi level are averaged over about 0.1 eV, so beside a steep edge they take in its tail.", "The rest of the states lies in shells that aren't named, such as most elements' outer s, or in no orbital, as between the atoms. Most metals' empty p shells aren't projected on, so their neighbours' counts and shares take in part of that weight.", "The d shell of Y is wide enough to take in part of the neighbours' states, so its weight in the filled states and at the Fermi level can be too high.", "These states are calculated without spin–orbit coupling, which would split Au 5d."], "values": {"filled_shells": {"Y 4d": {"electrons_per_atom": 2.1, "centre_eV": -2.5, "lower_mark_eV": -5.6, "upper_mark_eV": -0.3}, "Ag 4d": {"electrons_per_atom": 9.7, "centre_eV": -5.26, "lower_mark_eV": -5.7, "upper_mark_eV": -4.5}, "Au 5d": {"electrons_per_atom": 9.6, "centre_eV": -5.05, "lower_mark_eV": -5.6, "upper_mark_eV": -4.2}}, "states_at_the_fermi_level_per_eV_per_atom": 0.56, "mean_states_per_eV_per_atom_in_ranges_from_the_fermi_level": {"−1.5 to 0 eV": 0.56, "−0.3 to 0 eV": 0.56, "0 to 0.3 eV": 0.54, "0 to 1.5 eV": 0.79}, "shares_at_the_fermi_level_percent": {"Y 4d": 62, "Au 5d": 6, "Ag 4d": 1, "the rest": 31}, "states_at_the_fermi_level_per_eV_per_atom_of_its_element": {"Y 4d": 0.7, "Ag 4d": 0.059, "Au 5d": 0.081}}, "structure": {"cell": {"a": 5.065, "b": 15.259, "c": 7.185}, "sites": [["Y", "4k", 0, 0, 0.2547], ["Y", "8n", 0, 0.3318, 0.2501], ["Ag", "2b", 0.5, 0, 0], ["Au", "2c", 0.5, 0, 0.5], ["Au", "4i", 0, 0.1586, 0], ["Au", "4j", 0, 0.1685, 0.5]], "relaxed_in": "r²SCAN", "starting_structure": "a calculated one from the Alexandria database"}, "ground_state": {"method": "r²SCAN", "program": "our DFT code", "energy_above_hull_meV_per_atom": 28, "magnetic_order": "none"}, "notes_on_the_results": {"notes": ["Within 1.5 eV of the Fermi level the density of states, per eV and atom and averaged over about 0.1 eV, is highest (1.58) at +0.85 eV. It stays above half of that from +0.48 to +1.03 eV. Within 1.5 eV of the Fermi level it is lowest (0.22) at +1.15 eV."]}, "run_times": {"this_property": ["Our DFT code, r²SCAN single point with density of states (12 atoms, 320 k-points, 1,764-point k-mesh for the density of states): 64 s on 16 vCPUs (AMD EPYC)."]}}